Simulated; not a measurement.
{"subject": "A step of wet etching: the Ge–Ge bond of GeH₂(GeH₃)–GeH₃, attacked in water by water, with 6 further water molecules", "context": "The cluster is a free molecule that stands for one site of germanium, with no lattice to hold it. The etchant is met in rinses and every aqueous bath. Clusters and etchants are crossed systematically, so this needn't be a workable etch, and one step's rate isn't a film's etch rate.", "cluster_smiles": "[GeH3][GeH2:1][GeH3:2]", "etchant_smiles": "[OH2:3]", "numbered_atoms": "1 is the centre, 2 leaves it, and 3 or an atom like it attacks. Protons on N, O, S and halogens are free to move, so the names are of the starting forms.", "total_charge": 0, "method": {"search": "A learned potential (OrbMol-v2), with a correction for the solvent that we fitted to DFT, searched at random for the complexes, intermediates and saddles, with protons passing directly or by way of the other molecules. It kept only paths on which the named etchant breaks the named bond, though a water may bind the centre too, and which leave the cluster's other bonds whole. So an attack by another of the molecules, on another bond or on a capping group may be faster. Most of that search ran on a quicker network that we taught to copy the potential, which then refined the lowest. All structures are closed shells, so no path by way of radicals, or of the solid's own electrons and holes, was searched.", "structures_and_vibrations": "B3LYP-D4 in PySCF, in a C-PCM continuum of water with SMD's radii (but at least 2 Å for metals), then converged the lowest candidates, followed each saddle downhill to both its ends by relaxations in short steps, and gave the vibrations, by differences of its forces. Its basis is def2-SVP on H to F, and def2-TZVP on heavier atoms without the main groups' f functions, with diffuse functions on N, chalcogens and halogens. Every structure, vibration and energy here is from DFT or beyond. ", "energies": "Final energies are single points by PySCF, in the def2-TZVPD basis with density fitting, in SMD's continuum of water at 25 °C, with SMD18's radii for Br and I and at least 2 Å for each metal. Elements past Kr have def2's scalar-relativistic core potentials, and there is no other relativity, no spin–orbit coupling and no counterpoise correction. The second continuum is C-PCM, with 1.2 times the van der Waals radii (1.32 Å for H, and at least 2.4 Å for metals) and no surface tensions. The values in a vacuum are on the same structures. There most ions with two or more negative charges don't bind their last electrons, which only the basis holds in. CCSD(T) is a composite estimate of its basis limit in a vacuum, with ωB97M-V's solvation energy added: Hartree–Fock in quadruple zeta, MP2's correlation extrapolated from triple and quadruple zeta (both by PySCF), and Psi4's DLPNO-CCSD(T) less its local MP2 in triple zeta, with its normal cut-offs, but for a tight one on pairs and looser ones on triples. The bases are jun-cc-pV(n+d)Z for H, B to F and Al to Cl, cc-pwCVnZ for the d block, and aug-cc-pwCVnZ less its highest diffuse shell for the heavier p block, with core potentials from Cu on. The d block's outer cores and the heavier p block's d shells are correlated, and other cores are frozen. On 14 small reactions of ours, the local approximation was 0.014 eV (0.6% of their mean size) from canonical CCSD(T) on average, and at most 0.04 eV (3%), and bound every complex a little too weakly.", "charges_and_bond_orders": "Charges, Wiberg's bond orders (both in intrinsic atomic orbitals) and frontier levels are ωB97M-V's in SMD. Atoms are numbered by their lines in that point's own structure, and angles are in degrees.", "free_energies": "A free energy adds to each method's energy the zero-point and thermal terms of a rigid rotor and harmonic oscillator, with Grimme's free-rotor entropy for soft modes, at 1 mol/L. Each state is the lowest arrangement that was found for it, with no symmetry number or entropy of conformers, so values are for one bond. Changes of conformer and of hydrogen bonds, the moves of protons away from an intermediate's centre or within the reactants' and products' complexes, and a metal's uptake of water are all taken to be fast.", "barriers_and_rates": "The barrier is the largest rise in free energy along the path, from the separate reactants, their complex, or any intermediate that is reached before that rise's top. B3LYP-D4, with estimated thermal terms, judges which minima off the path are so reached. But where such a minimum seemed deep enough to raise the barrier, and its way in lay within about 30 kJ/mol of that top, ωB97M-V at 25 °C settles it for all methods. Every method's barrier is along the path that is lowest by ωB97M-V, which needn't be its own lowest. Rates are Eyring's, with no tunnelling or recrossing. The continuum is that of pure water at 25 °C at every temperature, which is a rough stand-in for a hot or concentrated bath, and its own entropy is counted in the energy. Bringing molecules together costs a gas's entropy here, so a barrier from the separate reactants probably grows too fast with temperature, by roughly 15 kJ/mol in 100 K, and these rates give no reliable activation energy."}, "known_errors": "These calculations missed their check against measurements, in every method. On 31 measured rates of molecules in water, ωB97M-V's barriers are 13 kJ/mol (17%) off on average, which is over a hundredfold in rate. It orders 49 of 53 clearly different pairs of molecules' rates rightly, but its differences are about as far off as the measured ones are large. Against 19 etch rates of Si, Ge and their compounds, each taken as one site's barrier, it's 27 kJ/mol (30%) off, and orders only 16 of 21 clear pairs rightly, so it doesn't predict selectivities. Its 22 activation energies are 30 kJ/mol (51%) too low on average. No molecule tested an oxidation, fluoride's attack on Si, or any bond of Si or Ge but Si–O, and nothing tested HfO₂, ZrO₂, a low-k film or any III–V compound but AlN. For bonds of Ge, ωB97M-V rightly makes SiGe slower than Si in TMAH, but with a barrier 40 kJ/mol (46%) too high. That of Ge in H₂O₂ is 57 (83%) too high, which wrongly makes it slower than Si there, though it really etches far faster. In our own tests, three new searches in place of the one, with an earlier and less thorough way of following them up, moved 102 barriers by 4 kJ/mol (6%) on average, 13 of them by over 10, and by at most 26. Converging and vibrating the structures again in a triple-zeta basis on every atom moved 21 smaller cases' barriers by 1.2 kJ/mol (1.4%) on average, and by at most 4. The forces leave out the grid's response. Adding it, on a finer grid, moved 34 structures' free energies by 0.3 kJ/mol on average (0.4% of a typical barrier), and by at most 3.", "separate_reactants": {"about": "The zero of every level is the cluster alone at 1 mol/L, and the etchant together with its waters at 7.9 mol/L, which is pure water's 55.3 shared among such clusters, each in the continuum.", "cluster": {"centre": "Ge2", "centre's_charge": 0.15, "centre's_neighbours": [{"atoms": "Ge2–Ge3", "group": "GeH₃, which leaves", "length_ang": 2.437, "bond_order": 0.99, "charge": 0.28}, {"atoms": "Ge2–Ge1", "group": "GeH₃", "length_ang": 2.437, "bond_order": 0.99, "charge": 0.28, "angle_from_the_leaving_atom": 111}, {"atoms": "Ge2–H7", "group": "H", "length_ang": 1.546, "bond_order": 0.97, "charge": -0.08, "angle_from_the_leaving_atom": 110}, {"atoms": "Ge2–H8", "group": "H", "length_ang": 1.546, "bond_order": 0.97, "charge": -0.08, "angle_from_the_leaving_atom": 110}], "highest_filled_eV": -9.348, "lowest_empty_eV": 1.337}, "etchant_with_its_waters": {"molecules": "7 H₂O", "highest_filled_eV": -11.264}}, "mechanism": "direct: no adduct of the new group was found to lie on the path", "lowest_path_found": [{"point": "the reactants' complex", "molecules": "Ge₃H₈ + 7 H₂O", "free_energy_at_25_C_kJ_per_mol": {"ωB97M-V": 18.6, "PBE0-D3(BJ)": 16.6, "r²SCAN-D4": 20.6, "LC-ωPBE-D3(BJ)": 14.7, "ωB97M-V in C-PCM": 36.5}, "energy_without_thermal_terms_by_ωB97M-V_kJ_per_mol": -29.2, "centre": "Ge2", "centre's_charge": 0.14, "centre's_neighbours": [{"atoms": "Ge2–Ge3", "group": "GeH₃, which leaves", "length_ang": 2.435, "bond_order": 0.99, "charge": 0.27}, {"atoms": "Ge2–Ge1", "group": "GeH₃", "length_ang": 2.434, "bond_order": 1.0, "charge": 0.28, "angle_from_the_leaving_atom": 111}, {"atoms": "Ge2–H14", "group": "H", "length_ang": 1.547, "bond_order": 0.96, "charge": -0.08, "angle_from_the_leaving_atom": 109}, {"atoms": "Ge2–H15", "group": "H", "length_ang": 1.536, "bond_order": 0.96, "charge": -0.08, "angle_from_the_leaving_atom": 110}], "imaginary_modes_counted_as_real_per_cm": ["22i"]}, {"point": "held point 1", "what": "No lower saddle was found for this part, in which Ge2–O5 forms and Ge2–Ge3 breaks. In its place this is the structure relaxed with Ge2–Ge3 held apart, from which DFT falls to the bonded side when it's let go.", "force_left_on_that_bond_eV_per_ang": 0.13, "free_energy_at_25_C_kJ_per_mol": {"ωB97M-V": 160.3, "PBE0-D3(BJ)": 161.5, "r²SCAN-D4": 158.3, "LC-ωPBE-D3(BJ)": 173.4, "ωB97M-V in C-PCM": 177.6}, "energy_without_thermal_terms_by_ωB97M-V_kJ_per_mol": 113.6, "centre": "Ge2", "centre's_charge": 0.64, "centre's_neighbours": [{"atoms": "Ge2–Ge3", "group": "GeH₃, which leaves", "length_ang": 3.996, "bond_order": 0.05, "charge": -0.42}, {"atoms": "Ge2–Ge1", "group": "GeH₃", "length_ang": 2.435, "bond_order": 0.98, "charge": 0.29, "angle_from_the_leaving_atom": 70}, {"atoms": "Ge2–O5", "group": "OH₂", "length_ang": 1.934, "bond_order": 0.57, "charge": -0.69, "hydrogen_bonds_accepted": 0, "angle_from_the_leaving_atom": 168}, {"atoms": "Ge2–H14", "group": "H", "length_ang": 1.529, "bond_order": 0.95, "charge": -0.08, "angle_from_the_leaving_atom": 74}, {"atoms": "Ge2–H15", "group": "H", "length_ang": 1.536, "bond_order": 0.96, "charge": -0.07, "angle_from_the_leaving_atom": 92}], "other_imaginary_modes_counted_as_real_per_cm": ["70i", "34i"]}, {"point": "intermediate 1", "what": "an intermediate with the bond broken and a new group on the centre", "molecules": "Ge₂H₇O⁺ + GeH₃⁻ + 6 H₂O", "free_energy_at_25_C_kJ_per_mol": {"ωB97M-V": 158.6, "PBE0-D3(BJ)": 153.7, "r²SCAN-D4": 149.8, "LC-ωPBE-D3(BJ)": 171.5, "ωB97M-V in C-PCM": 175.6}, "energy_without_thermal_terms_by_ωB97M-V_kJ_per_mol": 115.2, "centre": "Ge2", "centre's_charge": 0.67, "centre's_neighbours": [{"atoms": "Ge2–Ge3", "group": "GeH₃, which leaves", "length_ang": 4.516, "bond_order": 0, "charge": -0.28}, {"atoms": "Ge2–Ge1", "group": "GeH₃", "length_ang": 2.431, "bond_order": 0.98, "charge": 0.3, "angle_from_the_leaving_atom": 136}, {"atoms": "Ge2–O6", "group": "OH₂", "length_ang": 1.899, "bond_order": 0.6, "charge": -0.68, "hydrogen_bonds_accepted": 1, "angle_from_the_leaving_atom": 35}, {"atoms": "Ge2–H14", "group": "H", "length_ang": 1.534, "bond_order": 0.96, "charge": -0.07, "angle_from_the_leaving_atom": 78}, {"atoms": "Ge2–H15", "group": "H", "length_ang": 1.537, "bond_order": 0.95, "charge": -0.08, "angle_from_the_leaving_atom": 89}]}, {"point": "saddle 1", "what": "Between the two ends of its descents, H24 moves from O6 to Ge3.", "unstable_mode_per_cm": "496i", "that_mode_mostly_changes": ["Ge3–H24", "O6–H24"], "free_energy_at_25_C_kJ_per_mol": {"ωB97M-V": 153.2, "PBE0-D3(BJ)": 147.4, "r²SCAN-D4": 141.5, "LC-ωPBE-D3(BJ)": 163.8, "ωB97M-V in C-PCM": 167.0}, "energy_without_thermal_terms_by_ωB97M-V_kJ_per_mol": 116.7, "note": "By ωB97M-V, with the thermal terms, it lies under a neighbouring minimum, and so is no barrier from that side.", "centre": "Ge2", "centre's_charge": 0.67, "centre's_neighbours": [{"atoms": "Ge2–Ge3", "group": "GeH₃, which leaves", "length_ang": 4.436, "bond_order": 0, "charge": -0.19}, {"atoms": "Ge2–Ge1", "group": "GeH₃", "length_ang": 2.432, "bond_order": 0.98, "charge": 0.3, "angle_from_the_leaving_atom": 138}, {"atoms": "Ge2–O6", "group": "OH₂", "length_ang": 1.889, "bond_order": 0.62, "charge": -0.7, "hydrogen_bonds_accepted": 1, "angle_from_the_leaving_atom": 35}, {"atoms": "Ge2–H14", "group": "H", "length_ang": 1.538, "bond_order": 0.95, "charge": -0.08, "angle_from_the_leaving_atom": 83}, {"atoms": "Ge2–H15", "group": "H", "length_ang": 1.535, "bond_order": 0.96, "charge": -0.07, "angle_from_the_leaving_atom": 85}], "other_changing_bonds": [{"atoms": "Ge3–H24", "length_ang": 1.952, "bond_order": 0.42}, {"atoms": "O6–H24", "length_ang": 1.143, "bond_order": 0.48}]}, {"point": "the products' complex", "molecules": "Ge₂H₆O + GeH₄ + 6 H₂O", "free_energy_at_25_C_kJ_per_mol": {"ωB97M-V": 39.3, "PBE0-D3(BJ)": 46.9, "r²SCAN-D4": 41.1, "LC-ωPBE-D3(BJ)": 40.2, "ωB97M-V in C-PCM": 53.2}, "energy_without_thermal_terms_by_ωB97M-V_kJ_per_mol": 0.6, "centre": "Ge2", "centre's_charge": 0.69, "centre's_neighbours": [{"atoms": "Ge2–Ge3", "group": "GeH₄, which leaves", "length_ang": 5.61, "bond_order": 0, "charge": 0.39}, {"atoms": "Ge2–Ge1", "group": "GeH₃", "length_ang": 2.436, "bond_order": 0.97, "charge": 0.26}, {"atoms": "Ge2–O8", "group": "OH", "length_ang": 1.84, "bond_order": 0.71, "charge": -0.82, "hydrogen_bonds_accepted": 2}, {"atoms": "Ge2–H14", "group": "H", "length_ang": 1.543, "bond_order": 0.94, "charge": -0.1}, {"atoms": "Ge2–H15", "group": "H", "length_ang": 1.538, "bond_order": 0.95, "charge": -0.09}], "imaginary_modes_counted_as_real_per_cm": ["48i"]}], "barrier": {"at_25_C_kJ_per_mol": {"ωB97M-V": 160.3, "PBE0-D3(BJ)": 161.5, "r²SCAN-D4": 158.3, "LC-ωPBE-D3(BJ)": 173.4, "ωB97M-V in C-PCM": 177.6}, "range_over_the_methods_kJ_per_mol": 19.3, "that_range_as_percent_of_ωB97M-V's_barrier": 12, "by_ωB97M-V_it_runs": "from the separate reactants to held point 1", "its_parts_by_ωB97M-V_kJ_per_mol": {"energy_in_a_vacuum": 214.4, "the_continuum": -100.8, "zero_point_energy": -0.9, "thermal_enthalpy": 0.2, "minus_T_times_entropy": 47.5}, "the_same_rise_by_the_structures'_B3LYP-D4_kJ_per_mol": 167.9}, "rates": [{"celsius": 25, "barrier_by_ωB97M-V_kJ_per_mol": 160.3, "log10_of_the_rate_per_second_in_pure_water": {"ωB97M-V": -15.3, "PBE0-D3(BJ)": -15.5, "r²SCAN-D4": -14.9, "LC-ωPBE-D3(BJ)": -17.6, "ωB97M-V in C-PCM": -18.3}}, {"celsius": 80, "barrier_by_ωB97M-V_kJ_per_mol": 170.0, "log10_of_the_rate_per_second_in_pure_water": {"ωB97M-V": -12.3, "PBE0-D3(BJ)": -12.5, "r²SCAN-D4": -12.0, "LC-ωPBE-D3(BJ)": -14.2, "ωB97M-V in C-PCM": -14.8}}, {"celsius": 160, "barrier_by_ωB97M-V_kJ_per_mol": 184.2, "log10_of_the_rate_per_second_in_pure_water": {"ωB97M-V": -9.3, "PBE0-D3(BJ)": -9.4, "r²SCAN-D4": -9.0, "LC-ωPBE-D3(BJ)": -10.8, "ωB97M-V in C-PCM": -11.3}}], "another_path": {"mechanism": "direct: no adduct of the new group was found to lie on the path", "points": ["the reactants' complex", {"point": "saddle 2", "what": "Between the two ends of its descents, Ge2–O4 forms, Ge2–O6 forms and Ge2–Ge3 breaks.", "unstable_mode_per_cm": "33i", "that_mode_mostly_changes": ["Ge2–O6", "Ge2–Ge3"], "free_energy_at_25_C_kJ_per_mol": {"ωB97M-V": 165.1, "PBE0-D3(BJ)": 164.9, "r²SCAN-D4": 165.8, "LC-ωPBE-D3(BJ)": 176.3, "ωB97M-V in C-PCM": 190.9}, "energy_without_thermal_terms_by_ωB97M-V_kJ_per_mol": 125.0, "centre": "Ge2", "centre's_charge": 0.66, "centre's_neighbours": [{"atoms": "Ge2–Ge3", "group": "GeH₃, which leaves", "length_ang": 3.93, "bond_order": 0, "charge": -0.37}, {"atoms": "Ge2–Ge1", "group": "GeH₃", "length_ang": 2.435, "bond_order": 0.98, "charge": 0.29, "angle_from_the_leaving_atom": 82}, {"atoms": "Ge2–O4", "group": "OH₂", "length_ang": 1.921, "bond_order": 0.59, "charge": -0.69, "hydrogen_bonds_accepted": 0, "angle_from_the_leaving_atom": 142}, {"atoms": "Ge2–O6", "group": "OH₂", "length_ang": 3.586, "bond_order": 0, "charge": -0.83, "hydrogen_bonds_accepted": 0, "angle_from_the_leaving_atom": 54}, {"atoms": "Ge2–H14", "group": "H", "length_ang": 1.535, "bond_order": 0.95, "charge": -0.07, "angle_from_the_leaving_atom": 111}, {"atoms": "Ge2–H15", "group": "H", "length_ang": 1.53, "bond_order": 0.95, "charge": -0.07, "angle_from_the_leaving_atom": 46}]}, {"point": "intermediate 2", "what": "an intermediate with the bond broken and a new group on the centre", "molecules": "Ge₂H₉O₂⁺ + GeH₃⁻ + 5 H₂O", "free_energy_at_25_C_kJ_per_mol": {"ωB97M-V": 154.1, "PBE0-D3(BJ)": 158.5, "r²SCAN-D4": 154.4, "LC-ωPBE-D3(BJ)": 171.2, "ωB97M-V in C-PCM": 166.8}, "energy_without_thermal_terms_by_ωB97M-V_kJ_per_mol": 108.3, "centre": "Ge2", "centre's_charge": 0.63, "centre's_neighbours": [{"atoms": "Ge2–Ge3", "group": "GeH₃, which leaves", "length_ang": 4.168, "bond_order": 0, "charge": -0.36}, {"atoms": "Ge2–Ge1", "group": "GeH₃", "length_ang": 2.426, "bond_order": 0.98, "charge": 0.3, "angle_from_the_leaving_atom": 145}, {"atoms": "Ge2–O4", "group": "OH₂", "length_ang": 2.317, "bond_order": 0.25, "charge": -0.73, "hydrogen_bonds_accepted": 0, "angle_from_the_leaving_atom": 125}, {"atoms": "Ge2–O6", "group": "OH₂", "length_ang": 2.066, "bond_order": 0.42, "charge": -0.7, "hydrogen_bonds_accepted": 0, "angle_from_the_leaving_atom": 51}, {"atoms": "Ge2–H14", "group": "H", "length_ang": 1.529, "bond_order": 0.95, "charge": -0.07, "angle_from_the_leaving_atom": 79}, {"atoms": "Ge2–H15", "group": "H", "length_ang": 1.521, "bond_order": 0.94, "charge": -0.08, "angle_from_the_leaving_atom": 58}], "imaginary_modes_counted_as_real_per_cm": ["35i"]}, {"point": "saddle 3", "what": "Between the two ends of its descents, Ge2–O4 breaks and H24 moves from O6 to Ge3.", "unstable_mode_per_cm": "1132i", "that_mode_mostly_changes": ["O6–H24", "Ge3–H24"], "free_energy_at_25_C_kJ_per_mol": {"ωB97M-V": 153.5, "PBE0-D3(BJ)": 155.5, "r²SCAN-D4": 146.1, "LC-ωPBE-D3(BJ)": 161.9, "ωB97M-V in C-PCM": 157.8}, "energy_without_thermal_terms_by_ωB97M-V_kJ_per_mol": 119.0, "note": "By ωB97M-V, with the thermal terms, it lies under a neighbouring minimum, and so is no barrier from that side.", "centre": "Ge2", "centre's_charge": 0.64, "centre's_neighbours": [{"atoms": "Ge2–Ge3", "group": "GeH₃, which leaves", "length_ang": 4.237, "bond_order": 0, "charge": -0.13}, {"atoms": "Ge2–Ge1", "group": "GeH₃", "length_ang": 2.435, "bond_order": 0.97, "charge": 0.27, "angle_from_the_leaving_atom": 70}, {"atoms": "Ge2–O4", "group": "OH₂", "length_ang": 2.721, "bond_order": 0.11, "charge": -0.79, "hydrogen_bonds_accepted": 0, "angle_from_the_leaving_atom": 143}, {"atoms": "Ge2–O6", "group": "OH₂", "length_ang": 1.921, "bond_order": 0.58, "charge": -0.75, "hydrogen_bonds_accepted": 0, "angle_from_the_leaving_atom": 42}, {"atoms": "Ge2–H14", "group": "H", "length_ang": 1.534, "bond_order": 0.95, "charge": -0.08, "angle_from_the_leaving_atom": 94}, {"atoms": "Ge2–H15", "group": "H", "length_ang": 1.53, "bond_order": 0.95, "charge": -0.08, "angle_from_the_leaving_atom": 136}], "other_changing_bonds": [{"atoms": "Ge3–H24", "length_ang": 1.879, "bond_order": 0.51}, {"atoms": "O6–H24", "length_ang": 1.22, "bond_order": 0.41}]}, "the products' complex"], "barrier_at_25_C_kJ_per_mol": {"ωB97M-V": 165.1, "PBE0-D3(BJ)": 164.9, "r²SCAN-D4": 165.8, "LC-ωPBE-D3(BJ)": 176.3, "ωB97M-V in C-PCM": 190.9}}, "net_reaction": {"about": "That bond's reaction with the neutral reagent, between separate molecules in the continuum with no explicit water, each at 1 mol/L but for water, which is pure. Against eight measured equilibria, ωB97M-V's net reactions are 28 kJ/mol (109%) too favourable for the four in which HF replaces a borate's OH, and 6 (47%) off on average for the rest.", "smiles": "O + [GeH3][GeH2][GeH3] >> [GeH4] + [OH][GeH2][GeH3]", "free_energy_at_25_C_kJ_per_mol": {"ωB97M-V": 8.3, "PBE0-D3(BJ)": 20.3, "r²SCAN-D4": 10.3, "LC-ωPBE-D3(BJ)": 12.8, "CCSD(T)": 15.0, "ωB97M-V in C-PCM": 9.5}, "energy_without_thermal_terms_by_ωB97M-V_kJ_per_mol": 27.6}, "other_saddles_or_held_points": {"about": "These are the structures' own B3LYP-D4 energies, with no thermal terms, above the reactants' complex. None is on the paths above.", "list": [{"between": ["the products' complex", "an intermediate with the bond broken and a new group on the centre"], "is_a_saddle": true, "energy_kJ_per_mol": 135.1, "changing_bonds_ang": ["Ge–H 1.92", "O–H 1.19"]}]}, "starts_in_the_search": 9126, "doubts": ["Some of these results are doubtful; see the notes after them."], "series": ["Ge–GeH₃, with H or GeH₃ on the centre, in which what changes is the number of GeH₃ groups on the centre", "Ge(GeH₃)–GeH₃, with H or OH on the centre, in which what changes is the number of OH groups on the centre", "Ge(GeH₃)–GeH₃, with H or F on the centre, in which what changes is the number of F groups on the centre", "MH₂ with two M′H₃ groups, one of which leaves, in which what changes is the elements M and M′", "GeH₂(GeH₃)–GeH₃ with each etchant"], "structures_ang": {"the separate cluster": ["Ge 0.078 -1.775 1.013", "Ge -0.942 0.286 0.205", "Ge 0.616 1.564 -1.163", "H 1.325 -1.458 1.865", "H -0.905 -2.591 1.881", "H 0.518 -2.656 -0.175", "H -2.202 -0.053 -0.624", "H -1.400 1.145 1.406", "H -0.028 2.865 -1.689", "H 1.074 0.728 -2.376", "H 1.867 1.945 -0.344"], "the reactants' complex": ["Ge 2.239 -1.633 -1.780", "Ge 1.578 0.392 -0.602", "Ge 2.997 0.786 1.337", "O -1.447 2.132 -2.150", "O -2.450 1.493 0.346", "O -0.664 -2.506 0.954", "O -1.454 -0.475 -3.055", "O -0.084 -0.864 3.051", "O -0.715 1.707 2.414", "O -2.487 -1.157 -0.549", "H 1.992 -2.871 -0.891", "H 1.431 -1.821 -3.085", "H 3.736 -1.600 -2.148", "H 1.668 1.604 -1.558", "H 0.114 0.263 -0.156", "H 4.433 1.137 0.892", "H 2.463 1.957 2.192", "H 3.067 -0.469 2.230", "H -1.783 1.972 -1.235", "H -0.522 2.398 -2.029", "H -1.821 1.606 1.108", "H -3.273 1.930 0.614", "H -0.297 -1.472 2.295", "H 0.132 -2.618 0.411", "H -1.391 0.479 -2.800", "H -0.534 -0.775 -3.129", "H -0.610 -1.193 3.795", "H -0.476 0.774 2.653", "H 0.122 2.109 2.132", "H -1.307 -2.020 0.372", "H -2.125 -1.016 -1.455", "H -2.531 -0.249 -0.175"], "held point 1": ["Ge 1.420 1.633 1.873", "Ge -0.510 1.575 0.390", "Ge 2.793 2.348 -1.721", "O 0.350 -2.045 0.870", "O -1.919 0.858 1.504", "O -0.226 -1.415 -2.947", "O -1.751 -2.263 -0.888", "O 1.900 -0.980 -1.293", "O -3.564 -0.504 0.090", "O -0.891 -0.944 3.016", "H 2.214 2.920 1.606", "H 0.894 1.647 3.323", "H 2.300 0.397 1.649", "H -0.536 0.599 -0.787", "H -1.120 2.934 0.016", "H 3.369 2.495 -3.209", "H 4.180 2.700 -1.002", "H 2.238 3.848 -1.650", "H -0.421 -2.215 0.273", "H 0.745 -2.915 1.033", "H -1.546 0.170 2.170", "H -2.624 0.358 0.946", "H -0.521 -0.558 -3.292", "H 0.585 -1.211 -2.410", "H -2.084 -3.152 -1.088", "H -1.264 -1.965 -1.705", "H 1.449 -1.205 -0.451", "H 2.057 -0.003 -1.271", "H -3.962 0.006 -0.632", "H -2.957 -1.159 -0.345", "H -0.241 -0.553 3.621", "H -0.358 -1.400 2.311"], "intermediate 1": ["Ge 1.574 3.205 -2.126", "Ge -0.665 2.972 -1.208", "Ge -2.780 0.034 1.492", "O 1.732 0.807 1.326", "O 0.903 -2.979 0.919", "O -0.576 1.261 -0.387", "O 0.528 -1.116 2.920", "O -1.432 -2.673 -0.619", "O 0.101 -0.704 -1.819", "O 2.458 -1.094 -0.479", "H 1.694 4.563 -2.839", "H 1.815 2.061 -3.123", "H 2.585 3.122 -0.971", "H -1.032 3.852 -0.006", "H -1.828 2.859 -2.207", "H -3.260 -1.415 1.015", "H -4.210 0.534 1.962", "H -2.274 -0.443 2.928", "H 0.979 1.129 0.794", "H 1.313 0.179 1.965", "H 1.537 -2.442 0.398", "H 0.077 -2.959 0.389", "H -0.316 0.457 -1.009", "H -1.380 0.940 0.236", "H -0.422 -0.901 2.949", "H 0.604 -1.835 2.244", "H -1.864 -3.410 -1.078", "H -2.132 -2.249 -0.083", "H 1.006 -0.894 -1.471", "H -0.459 -1.447 -1.491", "H 3.374 -1.059 -0.793", "H 2.349 -0.353 0.173"], "saddle 1": ["Ge 1.127 3.015 -2.663", "Ge -0.757 2.944 -1.128", "Ge -2.571 0.101 1.754", "O 1.885 0.846 1.200", "O 0.999 -2.937 0.946", "O -0.551 1.273 -0.271", "O 0.840 -1.045 2.948", "O -1.460 -2.680 -0.409", "O -0.016 -0.734 -1.778", "O 2.453 -1.102 -0.613", "H 1.188 4.396 -3.337", "H 0.948 1.920 -3.727", "H 2.417 2.764 -1.863", "H -2.160 2.893 -1.756", "H -0.714 3.905 0.069", "H -1.986 -0.356 3.157", "H -3.170 -1.308 1.323", "H -3.913 0.751 2.272", "H 1.081 1.146 0.731", "H 1.536 0.234 1.892", "H 1.589 -2.416 0.359", "H 0.130 -2.927 0.488", "H -0.363 0.480 -0.903", "H -1.339 0.915 0.477", "H -0.099 -0.816 3.063", "H 0.841 -1.773 2.277", "H -1.920 -3.435 -0.810", "H -2.123 -2.239 0.156", "H 0.913 -0.920 -1.500", "H -0.547 -1.466 -1.389", "H 3.344 -1.085 -0.992", "H 2.398 -0.344 0.027"], "the products' complex": ["Ge -2.664 0.407 2.896", "Ge -3.078 0.342 0.496", "Ge 2.142 -0.356 2.429", "O -0.720 0.153 -2.944", "O -0.353 -2.312 -0.002", "O 3.090 -0.346 -1.640", "O 1.443 1.815 -2.255", "O -1.447 0.158 -0.335", "O 1.024 -1.984 -2.388", "O 0.230 2.230 0.160", "H -3.969 0.711 3.658", "H -2.110 -0.950 3.369", "H -1.631 1.506 3.207", "H -3.717 1.631 -0.064", "H -3.845 -0.898 0.007", "H 2.355 1.142 2.141", "H 2.815 -1.187 1.322", "H 2.774 -0.706 3.787", "H 0.421 -1.300 -2.752", "H -1.141 0.152 -2.045", "H 0.637 -0.665 2.460", "H 0.202 -2.300 0.792", "H 2.100 1.111 -2.043", "H 3.161 -0.420 -0.676", "H -1.440 0.260 -3.583", "H 0.685 1.318 -2.633", "H -0.827 0.890 -0.074", "H -0.740 -1.401 -0.053", "H 0.600 -2.213 -1.526", "H 2.386 -0.999 -1.890", "H 0.873 2.063 0.865", "H 0.744 2.149 -0.685"], "saddle 2": ["Ge -0.485 2.127 1.593", "Ge 0.796 1.395 -0.345", "Ge -2.798 0.747 -1.796", "O 2.316 0.473 0.385", "O -0.423 -1.598 2.689", "O -1.321 3.849 -1.880", "O 2.015 -0.478 2.729", "O -1.115 -2.160 0.070", "O 0.739 -2.514 -1.961", "O 3.066 -1.484 -1.072", "H 0.480 2.287 2.780", "H -1.574 1.099 1.925", "H -1.125 3.485 1.262", "H 1.508 2.498 -1.141", "H 0.204 0.323 -1.262", "H -2.735 -0.140 -0.455", "H -2.146 -0.393 -2.715", "H -4.311 0.325 -2.124", "H -1.771 2.965 -1.841", "H 2.199 0.089 1.337", "H -0.671 -1.794 1.754", "H -1.049 -0.911 2.968", "H 0.398 -1.999 -2.709", "H -1.121 4.046 -0.951", "H 1.122 -0.924 2.739", "H 2.661 -1.180 2.902", "H -1.686 -2.945 0.084", "H -1.710 -1.430 -0.217", "H 2.226 -1.870 -1.448", "H 0.071 -2.384 -1.246", "H 3.593 -1.207 -1.838", "H 2.646 -0.297 -0.215"], "intermediate 2": ["Ge 2.311 2.362 -0.094", "Ge 0.115 1.637 0.641", "Ge -3.694 0.502 -0.614", "O 1.104 0.972 2.628", "O 0.956 -1.683 2.336", "O -0.878 2.119 -1.106", "O 0.281 0.519 -2.858", "O -1.328 -2.212 0.701", "O 0.352 -1.847 -1.458", "O 2.625 -1.769 0.122", "H 3.316 1.209 0.077", "H 2.764 3.548 0.777", "H 2.268 2.789 -1.571", "H -0.763 2.563 1.483", "H -0.305 0.178 0.556", "H -4.150 -0.654 -1.618", "H -5.173 0.854 -0.123", "H -3.410 -0.508 0.607", "H -0.461 1.567 -1.840", "H 0.591 1.263 3.399", "H 1.621 -1.760 1.610", "H 0.104 -1.855 1.881", "H 0.279 -2.624 -2.033", "H -1.824 1.756 -1.026", "H 1.209 0.787 -2.952", "H 0.309 -0.339 -2.365", "H -1.726 -3.095 0.767", "H -2.088 -1.592 0.679", "H 2.997 -0.878 0.033", "H -0.312 -1.987 -0.737", "H 1.873 -1.791 -0.518", "H 1.039 -0.028 2.615"], "saddle 3": ["Ge -0.159 0.109 1.890", "Ge 0.059 2.069 0.460", "Ge -3.820 0.404 0.093", "O 2.080 2.481 2.234", "O 3.696 0.722 0.865", "O -1.257 1.820 -0.917", "O -0.138 -0.030 -2.483", "O 2.248 -0.640 -1.084", "O -1.548 -2.220 -1.468", "O 0.877 -2.835 -0.231", "H 1.218 -0.502 2.192", "H -1.051 -0.947 1.219", "H -0.812 0.545 3.216", "H -0.435 3.396 1.050", "H 1.291 2.215 -0.436", "H -3.774 -1.167 -0.126", "H -5.262 0.686 -0.483", "H -4.142 0.414 1.637", "H -0.887 1.154 -1.573", "H 2.711 1.873 1.775", "H 3.164 0.220 0.200", "H 4.062 0.044 1.452", "H -1.946 -2.880 -2.058", "H -2.294 1.311 -0.523", "H 0.736 -0.161 -2.052", "H -0.653 -0.826 -2.221", "H 2.904 -0.939 -1.732", "H 1.824 -1.472 -0.747", "H -0.009 -2.689 -0.635", "H -2.292 -1.862 -0.945", "H 1.196 -3.665 -0.617", "H 2.413 3.372 2.049"]}, "notes_on_the_results": {"doubts": ["The highest point of the climb is held point 1, and no saddle, so the barrier is only a rough one."]}, "run_times": ["search by a learned potential (OrbMol-v2) plus a model of solvation (32 atoms): 1,055 s on 32 vCPUs (AMD EPYC).", "convergence of saddles, with the descents to their ends, by B3LYP-D4 in C-PCM water, in PySCF, 7 runs (32 atoms): 424 to 1,177 s each on 16 vCPUs (AMD EPYC, Intel Xeon).", "relaxation of the lowest candidates by B3LYP-D4 in C-PCM water, in PySCF, 5 runs (32 atoms): 62 to 740 s each on 16 vCPUs (AMD EPYC, Intel Xeon).", "vibrations by B3LYP-D4 in C-PCM water, in PySCF, 8 runs (32 atoms): 861 to 1,251 s each on 32 vCPUs (AMD EPYC, Intel Xeon).", "search by a learned potential (OrbMol-v2) plus a model of solvation, 2 runs (11 to 21 atoms): 83 to 900 s each on 16 vCPUs (AMD EPYC).", "relaxation of the lowest candidates by B3LYP-D4 in C-PCM water, in PySCF, 5 runs (3 to 21 atoms): 17 to 242 s each on 4 vCPUs (AMD EPYC).", "vibrations by B3LYP-D4 in C-PCM water, in PySCF, 4 runs (3 to 11 atoms): 7 to 227 s each on 4 vCPUs (AMD EPYC).", "vibrations by B3LYP-D4 in C-PCM water, in PySCF (21 atoms): 243 s on 16 vCPUs (AMD EPYC).", "search by a learned potential (OrbMol-v2) plus a model of solvation, 3 runs (3 to 9 atoms): 10 to 26 s each on 4 vCPUs (AMD EPYC).", "def2-TZVPD single points in PySCF, in four functionals in SMD water, and in ωB97M-V also in C-PCM and a vacuum, 8 runs (32 atoms): 683 to 972 s each on 8 vCPUs (AMD EPYC).", "def2-TZVPD single points in PySCF, in four functionals in SMD water, and in ωB97M-V also in C-PCM and a vacuum, 5 runs (3 to 21 atoms): 18 to 243 s each on 4 vCPUs (AMD EPYC)."]}